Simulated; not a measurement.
{"film": "amorphous InGaZnO₄", "defect": "one added H", "series": "Added H atoms in amorphous InGaZnO₄, from site to site", "method": "Plane-wave PAW DFT in our DFT code, at the one k-point (¼, ¼, ¼) and at the film's own fixed lattice. r²SCAN found the structures, with the middle of a smooth cutoff at 330 eV in the searches and then at 540 eV. HSE06, DD-PBE0 and HISS are single points at those structures, at 510 eV. DD-PBE0 has 1/ε∞ = 0.276 of exact exchange, by the film's calculated ε∞, and HISS is a double range-separated hybrid. An even number of electrons was relaxed without spin, and then tested for a lower magnetic state in r²SCAN, but in the hybrids only at saddles with a narrow gap. \"HSE06, relaxed\" is no single point, but has each structure converged again in HSE06. At each charge DFT relaxed starting structures about the site, and for a full shell that stayed there a learned potential proposed more. The lowest form at the site was taken, which needn't be the lowest in the cell. Where hops were searched, it then settled, step by step, into any lower minimum that it reaches with its electrons kept, either over less than 0.2 eV or, if that minimum is no hop away, by a way no higher than its lowest hop. Values are for the settled form unless they say otherwise. H was searched throughout one sphere, of radius 3.5 Å about an O, so its forms lie at different places. At +1 it's a hydroxyl. At −1 it was searched as H⁻ on metal, and separately as a hydroxyl beside two electrons that metals trap within 4.2 Å of the H, and a level takes the lower of those in each method unless it says otherwise. That second search mostly began by drawing two metals together as the O between them made way. It had no learned potential, hops or settling, so how fast its form arises is unknown, and charge 0 wasn't started from it. A formation energy has the Fermi level at the conduction edge, counts O from ½O₂ and H from ½H₂ at rest, and has Kumagai and Oba's correction for a charge's images. A level (q/q′) is the Fermi level at which those charges tie. Levels are counted from the same method's conduction edge in the perfect cell, with its atoms at rest, so a negative one is in the gap and a positive one in the band. That edge is at Γ, from a 2×2×2 mesh. Electrons that spread over more than a quarter of the atoms are the band's, and give no value. Atoms' shares and charges, lengths and harmonic wavenumbers are r²SCAN's. A free energy adds the ideal gas and three modes for each atom that comes or goes, and no other change in the film's vibrations or edges. To see whether the glass itself had relaxed, each full shell's form was undone, with any missing O put back in the best of up to 25 holes. A form one hop away wasn't, and may include such a gain. It's the end of one of the lowest few hops, and others may end lower. In, Ga and Zn count as bonded to O within 2.65, 2.35 and 2.5 Å, and to H within 2.45, 2.2 and 2.25. A bond to O is broken or made if it passes that by 0.15 Å on both sides. Coordinates are in Å from the O, the vacant site, the H or the middle of two H.", "film's_making": "The film is modelled by 8 cubic, periodic and stoichiometric cells of 168 atoms, with no surface and no hydrogen of their own. A learned potential cooled each from a melt, at 10 K/ps from 1,900 to 700 K, at no pressure. r²SCAN relaxed the cells to zero pressure, though a cube keeps a shear stress of about 1 GPa, and aged them: it put a vacancy (neutral, and +2) or a proton at each O, or a hydride beside each metal atom, relaxed, undid that and relaxed again, and kept any form that was over 0.04 eV lower with no O–O or metal–metal bond. A wider search can still find lower ones. A sputtered or ALD film isn't made so, and its structure may differ.", "known_errors": "At 34 sites r²SCAN's search was repeated with twice the effort and another seed. Of their 60 forms, 49 kept their energy within 0.05 eV. Seven came out lower, by up to 0.4 eV (about 30% of r²SCAN's gap), and four higher, by up to 0.75. Forms in five compositions were relaxed again in cells eight times as large, in r²SCAN at the lower cutoff and with no new search. Some bare vacancies then gave their electrons to the band, and fell by 0.4 to 1.5 eV (30% of r²SCAN's gap or more), so the small cell can hold forms that a film wouldn't. They were all three neutral ones whose filled level lay within 0.3 eV of the conduction edge, three of 13 from there to 0.7, and seven of nine at +1 within 0.6, but none of 13 deeper forms. With electrons kept at the defect, 39 levels moved by 0.05 eV (root mean square; 4% of that gap), and 81 formation energies by 0.06, but 20 others, in which more than five atoms move over 0.5 Å, by 0.18 (15%). At the same structures, 16 r²SCAN levels differed in VASP by 0.04 eV, and 40 formation energies by 0.07 (root mean squares; 3 and 5% of the gap). From each method's conduction edge, 29 levels lay on average 0.57 eV higher in r²SCAN than in the RPA with G₀W₀'s edge, and 0.40 higher in HSE06 (19 and 14% of G₀W₀'s gap). DD-PBE0's and HISS's differed from the RPA's by 2 and 5% of it (root mean squares), though their gaps are 17% wider. Those tests were made before the hydroxyl was searched at −1. With about twice the starts its energy stayed within 0.05 eV at 17 of 24 sites, fell at six, by up to 0.3 eV (about 25% of r²SCAN's gap), and rose at one, by 0.4. A site then also starts from the whole cell's other minima, which lowered about one in eight, by a median of 0.3 eV and up to 1.2. Others may be missed by as much. In cells eight times as large, 20 forms with two electrons trapped beside one H were relaxed again too. Five of the nine whose filled level lay over r²SCAN's conduction edge or within 0.3 eV of it gave them to the band, but none of 11 deeper ones. With their electrons kept, their levels moved by 0.05 eV (root mean square; 3% of r²SCAN's gap). With the hydroxyl, 13 r²SCAN levels differed in VASP by 0.02 eV (2% of the gap), and 11 lay on average 0.57 eV over the RPA's, HSE06's 0.36 over, DD-PBE0's 0.04 under and HISS's 0.06 over (19, 12, 1 and 2% of G₀W₀'s gap). The correction for images puts its whole charge at the H, which by a model of two point charges lowers its level by about 0.02 eV.", "lab_check": "We found no measured thermodynamic level or formation energy of this defect in an amorphous film, so those and their trends with composition are unchecked. r²SCAN and HSE06 make H a shallow donor in crystalline ZnO, In₂O₃ and β-Ga₂O₃, as H or muonium is observed to be, while DD-PBE0 and HISS put its (+1/−1) level 0.3 eV under β-Ga₂O₃'s conduction edge. In dense amorphous InGaZnO₄ each method makes the lowest H⁺ stabler than the lowest H⁻ up to the conduction edge, in all eight cells, and in HSE06 no neutral atom was stable at any of 58 sites, as measured carriers and muons imply. A hydroxyl beside two trapped electrons, which was searched after that check, is stabler than the cell's lowest H⁺ at the edge in one of them in DD-PBE0 and HISS, and in none in r²SCAN or HSE06. With no bar set, H⁻'s filled level there (at the 50 or so sites where it stood out from the valence band) was on average 27% shallower in HSE06 than a measured state that grows with H but may be OH's, and 3 to 6% deeper in HISS and DD-PBE0. Five of hydrogen's harmonic wavenumbers in crystalline ZnO and In₂O₃ were 5.3% from measured ones in r²SCAN (root mean square, with the stretches' anharmonicity taken out), which just misses our bar of 5%. HSE06's gap of amorphous InGaZnO₄ is 21% under measured ones, and DD-PBE0's and HISS's are 8 to 9% over.", "cell": {"atoms": "In24 Ga24 Zn24 O96", "side_Å": 12.93, "film's_density_g/cm³": 5.84}, "site": "cell 1, site 157, an O that was chosen at random, apart from its cell's others", "cell's_gap_eV": {"r²SCAN": 1.29, "HSE06": 2.4, "DD-PBE0": 3.35, "HISS": 3.29, "HSE06, relaxed": 2.44}, "calculated_static_permittivity_in_the_correction": 13.1, "charges": [{"charge": "+1", "starting_structures": "60, of which 13 went to another place or bonding", "hydrogen_is": "a hydroxyl", "hydrogen": [{"nearest_O_Å": 0.978, "next_O_Å": 1.81, "between_those_O_Å": 2.72, "nearest_O's_metals": "Zn at 2.00 Å (4 O), Zn at 2.03 Å (4 O), Zn at 2.04 Å (4 O)", "Bader_charge_e": 0.61}], "from_the_chosen_site_Å": 2.06, "film's_change": {"furthest_move": "Zn by 1.90 Å", "move_over_0.5_Å": "2 Zn", "bonds_broken": "3 Zn–O", "bonds_made": "4 Zn–O"}, "atoms_within_3.5_Å_xyz": "H 0.00 0.00 0.00; O 0.80 0.55 -0.10; O -1.74 -0.22 0.45; Zn -0.01 2.06 -1.13; Zn 1.29 1.48 1.64; Zn -1.29 -1.85 1.34; Zn 2.61 -0.34 -0.41; O -1.26 0.99 -2.19; O 0.19 -2.41 -1.34; Ga -2.53 0.08 -1.23; Zn -1.99 1.57 1.41; O -0.99 2.87 0.34; O 2.97 0.34 1.38; O -0.24 1.79 2.83", "H's_wavenumbers_cm⁻¹": [3456, 985, 815], "formation_energy_eV": {"r²SCAN": -0.95, "HSE06": -0.76, "DD-PBE0": -0.36, "HISS": -0.36, "HSE06, relaxed": -0.72}, "of_which_the_images'_correction_in_r²SCAN_eV": 0.08}, {"charge": "0", "searched_without": "any start from the hydroxyl beside trapped electrons, which with one electron may be a form too, and the lowest", "starting_structures": "2, of which 2 gave electrons to the conduction band", "no_form": "r²SCAN found none here, and the hybrids weren't tried."}, {"charge": "−1", "searched_as": "H⁻ on metal", "starting_structures": "45, of which 9 went to another place or bonding and 4 gave electrons to the conduction band", "hydrogen_is": "H on metal", "hydrogen": [{"nearest_O_Å": 2.485, "its_metals": "Zn at 1.58 Å (3 O), Zn at 1.74 Å (4 O)", "Bader_charge_e": -0.41}], "from_the_chosen_site_Å": 3.17, "film's_change": {"furthest_move": "O by 0.44 Å"}, "atoms_within_3.5_Å_xyz": "H 0.00 0.00 0.00; Zn -0.84 0.67 -1.16; Zn 0.53 -1.64 0.27; O 1.70 -0.91 1.57; O -1.19 -0.04 2.35; O 0.24 2.26 -1.53; O -1.01 -2.48 -0.62; O -0.53 -0.71 -2.69; Zn 2.02 1.43 -1.76; O 2.35 2.02 0.11; Ga 0.50 -0.59 3.02; O -2.56 1.55 -1.00; Zn 0.64 3.14 0.20; O 1.91 -2.61 -0.85; Zn -1.46 1.90 2.47; In 1.44 -1.62 -2.71; O 2.83 -0.30 -1.99", "H's_wavenumbers_cm⁻¹": [1821, 879, 417], "highest_filled_Kohn–Sham_level_with_over_8%_on_H,_where_near_or_over_the_valence_edge_eV": {"r²SCAN": -0.62, "HSE06": -1.59, "DD-PBE0": -2.51, "HISS": -2.36, "HSE06, relaxed": -1.66}, "formation_energy_eV": {"r²SCAN": 1.1, "HSE06": 1.02, "DD-PBE0": 0.62, "HISS": 0.69, "HSE06, relaxed": 0.98}, "of_which_the_images'_correction_in_r²SCAN_eV": 0.12, "to_add_for_a_free_energy_eV": {"for its H, against 0.05 bar of H₂": {"100 °C": 0.3, "250 °C": 0.42}}}, {"charge": "−1", "searched_as": "a hydroxyl beside two trapped electrons", "starting_structures": "95, of which 37 gave electrons to the conduction band, 26 went to another place or bonding and 12 trapped their charge elsewhere in the film. The structure given was relaxed from a minimum of another search in this cell", "hydrogen_is": "a hydroxyl", "hydrogen": [{"nearest_O_Å": 0.98, "next_O_Å": 1.74, "between_those_O_Å": 2.71, "nearest_O's_metals": "Zn at 2.05 Å (4 O), Zn at 2.08 Å (4 O), In at 2.30 Å (3 O)", "Bader_charge_e": 0.6}], "trapped_electrons": {"of_the_highest_filled_level": "In with 3 O has 28% (and gains 0.78 e)"}, "from_the_chosen_site_Å": 3.13, "film's_change": {"furthest_move": "In by 1.30 Å", "move_over_0.5_Å": "1 In, 1 Ga, 6 O and 2 Zn", "bonds_broken": "5 In–O, 2 Ga–O and 1 Zn–O", "bonds_made": "1 In–O, 2 Ga–O and 2 Zn–O"}, "atoms_within_3.5_Å_xyz": "H 0.00 0.00 0.00; O 0.83 -0.18 -0.49; O -1.63 0.05 0.61; Ga -0.78 0.04 2.24; Zn 1.04 1.57 -1.54; O 0.70 1.15 2.11; In 0.25 -2.36 -0.93; Zn 2.65 -0.95 0.16; Zn -2.26 1.91 0.32; O -0.64 2.57 -1.43; O -1.41 -1.09 -2.59; O -1.69 -2.68 -0.16; Ga -2.86 -1.36 0.32; O -0.19 -1.51 2.96; O 1.45 0.39 -3.03; O 2.05 -2.76 0.48", "H's_wavenumbers_cm⁻¹": [3401, 1028, 725], "trapped_electrons'_Kohn–Sham_level_eV": {"r²SCAN": 0.2, "HSE06": -0.16, "DD-PBE0": -0.91, "HISS": -0.42, "HSE06, relaxed": -0.41}, "formation_energy_eV": {"r²SCAN": 0.85, "HSE06": 0.69, "DD-PBE0": 0.36, "HISS": 0.66, "HSE06, relaxed": 0.63}, "of_which_the_images'_correction_in_r²SCAN_eV": 0.09, "relaxed_at_+1,_in_r²SCAN_at_the_lower_cutoff": {"over_the_form_given_at_+1_eV": 0.62, "film's_furthest_atom_from_its_first_place_Å": 1.46}}], "level_(+1/−1)_from_the_conduction_edge_eV": {"r²SCAN": 0.9, "HSE06": 0.72, "DD-PBE0": 0.36, "HISS": 0.51, "HSE06, relaxed": 0.67}, "that_level_with_each_form_at_−1_eV": {"searched as H⁻ on metal": {"r²SCAN": 1.02, "HSE06": 0.89, "DD-PBE0": 0.49, "HISS": 0.52, "HSE06, relaxed": 0.85}, "searched as a hydroxyl beside two trapped electrons": {"r²SCAN": 0.9, "HSE06": 0.72, "DD-PBE0": 0.36, "HISS": 0.51, "HSE06, relaxed": 0.67}}, "stable_charge_at_the_conduction_edge,_before_any_hop": {"r²SCAN": "+1", "HSE06": "+1", "DD-PBE0": "+1", "HISS": "+1", "HSE06, relaxed": "+1"}, "those_methods_agree_on_it": true, "notes": ["In the second form at −1, in r²SCAN and HSE06, the highest filled level lies over the conduction edge or within 0.3 eV of it, so in a larger cell the band may take its electrons.", "In the second form at −1, the film doesn't go back once the defect is undone, but in r²SCAN stays 0.64 eV over where it began."], "note_on_the_runs": "A run of rough relaxations has up to four, with the time of all and the steps of the longest.", "run_times": ["rough r²SCAN relaxations of a search, in our DFT code, 56 runs (168 to 169 atoms): 51 to 2,581 s each on 4 vCPUs (AMD EPYC, AMD EPYC 9755, Intel Xeon).", "relaxations with a learned potential, and not DFT, 2 runs (169 atoms): 8 s each on one shared H100.", "rough r²SCAN relaxations of a search, in our DFT code, 5 runs (168 to 169 atoms): 37 to 291 s each on 8 vCPUs (AMD EPYC).", "r²SCAN relaxation and single point, in our DFT code, 6 runs (168 to 169 atoms): 209 to 361 s each on 8 vCPUs (AMD EPYC, AMD EPYC 9755).", "single points in HSE06, DD-PBE0, HISS, with the search for lower states, in our DFT code, 3 runs (168 to 169 atoms): 39 to 69 s each on one H200.", "HSE06 relaxation and single point, in our DFT code, 3 runs (168 to 169 atoms): 20 to 30 s each on one H200.", "r²SCAN force constants by finite differences, in our DFT code, 3 runs (169 atoms): 243 to 623 s each on 8 vCPUs (AMD EPYC, AMD EPYC 9755).", "the molecule H₂ in each method, in our DFT code (2 atoms): 114 s on 8 vCPUs (AMD EPYC).", "single points in HSE06, DD-PBE0, HISS, with the search for lower states, in our DFT code (169 atoms): 43 s on one H100.", "HSE06 relaxation and single point, in our DFT code (169 atoms): 28 s on one H100.", "single points in r²SCAN, HSE06, DD-PBE0, HISS, with the search for lower states, in our DFT code (168 atoms): 117 s on one H200.", "single points in HSE06, with the search for lower states, in our DFT code (168 atoms): 53 s on one H200."]}